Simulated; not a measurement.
{"formula": "Ni5AuZn6", "space_group": "Cmmm", "property": "Mössbauer parameters", "of": {"nucleus": "197Au"}, "method": {"name": "r²SCAN", "program": "dft", "known_error": "Those of linear gold(I) were 11 to 38% too small, and those of square-planar gold(III) up to 1.9 mm/s off, most of all where the measured one is near zero."}, "notes": ["Spin–orbit coupling is left out, which can move the gradients at and beside Au. In our tests it moved some heavy elements' by next to nothing, and Bi's in Bi₂Se₃ by over half.", "The line was fitted to shifts from −1.47 to +2.45 mm/s, so one outside that range may be further off."], "values": {"sites": {"Au": {"isomer_shift_mm_per_s": null, "quadrupole_splitting_mm_per_s": 1.6, "Vzz_1e21_V_per_m2": 15.0, "asymmetry": 0.09, "Vzz_axis": "along c"}}}, "structure": {"cell": {"a": 3.79, "b": 11.415, "c": 6.797}, "sites": [["Ni", "2a", 0, 0, 0], ["Ni", "4i", 0, 0.3338, 0], ["Ni", "4j", 0, 0.329, 0.5], ["Au", "2d", 0, 0, 0.5], ["Zn", "4l", 0, 0.5, 0.2322], ["Zn", "8n", 0, 0.1713, 0.2406]], "relaxed_in": "r²SCAN", "starting_structure": "a calculated one from the Alexandria database"}, "ground_state": {"method": "r²SCAN", "program": "dft", "energy_above_hull_meV_per_atom": 16, "magnetic_order": "none"}, "notes_on_the_results": {"notes": ["The parameters are for atoms at rest. Velocities are for the γ ray of 77.3 keV. The splitting has the sign of eQVzz, for the ground level's tabulated quadrupole moment Q of +547 mb (Stone, IAEA, INDC(NDS)-0833, 2021).", "At Au the isomer shift comes out as +2.94 mm/s.", "By Löwdin's projections in the DFT code, Au's d orbitals hold 9.74 electrons, and dxy + dx²−y² − (dxz + dyz)/2 − dz² is −0.01, with z along the axis of Vzz. These counts move charge from anions to cations, so they compare only between sites with like neighbours, and to about 0.03 electron. A positive imbalance makes Vzz more positive, but uneven p orbitals, which aren't counted, often outweigh it.", "The isomer shift is against a source in Pt, from the density at the nucleus by a straight line that is fitted to the measured shifts of 12 sites. It misses those by nearly a fifth of their range, so the shift isn't given as a value."]}, "run_times": {"this_property": ["r²SCAN single point with electric field gradients (12 atoms, 1,344 k-points): 99 s on 4 vCPUs (Intel Xeon).", "r²SCAN single point with electric field gradients on a coarser k-mesh as a check (12 atoms, 540 k-points): 34 s on 4 vCPUs (Intel Xeon).", "r²SCAN single point (12 atoms, 540 k-points): 65 s on 4 vCPUs (AMD EPYC).", "Together these used 13 vCPU-minutes."]}}